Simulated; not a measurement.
{"formula": "Ba3MnTa2O9", "space_group": "P-3m1", "property": "effective masses", "method": {"name": "r²SCAN+U without spin–orbit coupling or phonons, as the bare bands' conductivity masses, averaged over each edge's carriers at 300 K", "program": "The DFT code and BoltzTraP2 26.3.1", "known_error": "We have no test on magnets, whose masses depend strongly on the functional and the U."}, "notes": ["A carrier's mass is the harmonic mean over directions.", "The distance to the next band is the least at one k-point, among the states within 0.1 eV of the edge.", "The masses are averaged over magnetic domains.", "Spin–orbit coupling on its heavy atoms can change the masses markedly.", "The moments are held in their order, which a real crystal may have lost at 300 K. Another order, even of nearly the same energy, can halve or double a heavy mass.", "These masses can depend strongly on the U, and with the same U two codes differed by a quarter in one of our tests. Real carriers in such a crystal may hop as small polarons, which are left out.", "The remaining notes are on the crystal's structure and ground state.", "In our tests on oxides of divalent Mn or Ni, the gap in r²SCAN with a U was mostly too narrow, by up to 1.8 eV.", "r²SCAN+U can choose the wrong magnetic order, or give one to a crystal that really has none."], "values": {"electron_mass_mₑ": 1.1, "electron_masses_by_direction_mₑ": {"in the ab plane": 0.96, "along c": 1.7}, "electron_density_of_states_mass_mₑ": 1.1, "effective_density_of_conduction_states_at_300_K_per_cm3": 2.9e+19, "distance_to_the_next_conduction_band_of_its_spin_eV": 0.09, "hole_mass_mₑ": 2.1, "hole_masses_by_direction_mₑ": {"in the ab plane": 2.0, "along c": 2.1}, "hole_density_of_states_mass_mₑ": 6.8, "effective_density_of_valence_states_at_300_K_per_cm3": 4.4e+20, "distance_to_the_next_valence_band_of_its_spin_eV": 0.0}, "structure": {"cell": {"a": 5.827, "c": 7.175}, "sites": [["Ba", "1a", 0, 0, 0], ["Ba", "2d", "1/3", "2/3", 0.3375], ["Mn", "1b", 0, 0, 0.5], ["Ta", "2d", "1/3", "2/3", 0.8272], ["O", "3e", 0.5, 0, 0], ["O", "6i", 0.1741, 0.8259, 0.68]], "relaxed_in": "r²SCAN+U (U = 1.7 eV on Mn)", "starting_structure": "a calculated one from the Materials Project"}, "ground_state": {"method": "r²SCAN+U", "program": "dft", "energy_above_hull_meV_per_atom": 0, "magnetic_order": "antiferromagnetic"}, "notes_on_the_results": {"notes": ["The magnetic cell is twice as large as the crystal's primitive cell. That folds the bands, so the next band can be the same one, brought from another wavevector."]}, "run_times": {"this_property": ["r²SCAN+U single point with band energies, 6 runs (30 atoms, 144 k-points, spin-polarised): from 42 s (bands at 39 k-points) to 2.6 min (bands at 320 k-points) on 16 vCPUs (AMD EPYC), summing to 10 min.", "BoltzTraP2, band interpolation and Boltzmann transport (30 atoms, 12 bands, 560 irreducible k-points): 16 s on 4 vCPUs (Intel Xeon).", "Together these used 2.8 vCPU-hours."]}}